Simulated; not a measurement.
{"formula": "Sr3SbAs", "space_group": "Pmmn", "property": "band gap under pressure", "method": {"name": "r²SCAN+rVV10, from cells of slightly less and more volume with the shape and atoms relaxed, at 0 K", "program": "dft", "known_error": "In our tests of r²SCAN on nine mostly stiff crystals without moments, the gap's dE/d ln V was on average 1.0 eV from the measured one and its dE/dP 7 meV per GPa, though a soft crystal's error per GPa can be many times that."}, "notes": ["The slopes leave out spin–orbit coupling, which can change them.", "The remaining notes are on the crystal's structure and ground state.", "Without spin–orbit coupling, a narrow gap in r²SCAN+rVV10 of a compound of Sb, Te, Hg or Tl can be too wide as well as too narrow."], "caution": "Some of these results are doubtful; see the notes after them.", "structure": {"origin_choice": 2, "cell": {"a": 4.754, "b": 7.61, "c": 9.713}, "sites": [["Sr", "2a", 0.25, 0.25, 0.0696], ["Sr", "4e", 0.25, 0.0146, 0.6615], ["Sb", "2b", 0.25, 0.75, 0.1514], ["As", "2a", 0.25, 0.25, 0.393]], "relaxed_in": "r²SCAN+rVV10", "starting_structure": "a guess, made by putting other elements into another crystal's structure, and relaxing or resizing it with learned potentials"}, "values": {"gap_slope_with_pressure_meV_per_GPa": -32.7, "gap_slope_with_log_volume_eV": 1.17, "least_direct_gap_slope_with_log_volume_eV": 0.9, "hydrostatic_bulk_modulus_GPa": 35.6}, "ground_state": {"method": "r²SCAN+rVV10", "program": "dft", "energy_above_hull_meV_per_atom": 6, "band_gap_eV": 1.17, "band_gap_with_spin_orbit_eV": 1.11, "magnetic_order": "none"}, "notes_on_the_results": {"notes": ["With 2% less and more volume (steps of 0.02 in ln V), and the shape and atoms relaxed, the pressure changes by +0.74 and −0.68 GPa, which is a bulk modulus of 35.6 GPa. Each 1% of volume changes a by 0.23%, b by 0.43% and c by 0.34%.", "The r²SCAN+rVV10 gap changes by −23 meV when squeezed and by +23 meV when stretched, so dE/d ln V is 1.17 eV and dE/dP is −32.7 meV per GPa.", "The least direct gap changes by −18 meV when squeezed and by +18 meV when stretched, so its dE/d ln V is 0.90 eV and its dE/dP is −25.1 meV per GPa.", "A slope of under 1 eV in the volume is within the method's error, so even its sign is unsure.", "The remaining notes are on the crystal's structure and ground state.", "Only estimates put some other structures of this formula higher, so one may still be lower. They rest partly on a stored DFT result in the DFT code's r²SCAN, shifted by a fit to the scale of the DFT code's r²SCAN+rVV10, and partly on a structure that a learned potential relaxed, and DFT didn't."]}, "run_times": {"this_property": ["r²SCAN+rVV10 relaxation in a fixed cell, 6 runs (10 atoms, 108 k-points): from 9 s (1 step) to 20 s (4 steps) on 16 vCPUs, summing to 84 s.", "r²SCAN+rVV10 single point with band energies, 3 runs (10 atoms, 45 k-points, bands at 28 k-points): 14 to 16 s each on 4 vCPUs (AMD EPYC), summing to 46 s.", "Together these used 25 vCPU-minutes."]}}